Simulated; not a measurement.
{"formula": "LiTlPdO4", "space_group": "Imma", "property": "spin–orbit splittings at the band edges", "method": {"name": "r²SCAN with spin–orbit coupling", "program": "dft", "known_error": "In our tests on 11 semiconductors with no atom heavier than tellurium, r²SCAN's split-off energies were typically 5% under the measured ones (in Carrier and Wei, arXiv:cond-mat/0403409), while its gaps are usually too narrow, and its spin splittings have had only one test against measurement (Sakano et al., arXiv:1205.3005)."}, "notes": ["The bands, and so the gap, were made self-consistent with spin–orbit coupling, with no atom moved.", "The crystal has an inversion, which with time reversal keeps every level twofold, so no band's spins are split.", "Coordinates of k are in the reciprocal axes of the conventional cell.", "The remaining notes are on the crystal's structure and ground state.", "In our tests on compounds of Rh, Ir, Pd, Pt or Au with oxygen or a halogen, the gap in r²SCAN was typically 30 to 50% narrower than HSE06's, which may itself be too wide."], "values": {"r²SCAN_gap_without_the_coupling_eV": 1.29, "r²SCAN_gap_with_the_coupling_eV": 1.28, "valence_top_at": "Γ", "conduction_bottom_at": "zone-boundary point k = (0, 0, 1)", "valence_spin_splitting_meV": 0, "valence_spin_splitting_coefficient_α_eV_Å": 0, "conduction_spin_splitting_meV": 0, "conduction_spin_splitting_coefficient_α_eV_Å": 0}, "structure": {"cell": {"a": 6.088, "b": 6.641, "c": 9.099}, "sites": [["Li", "4e", 0, 0.25, 0.5896], ["Tl", "4a", 0, 0, 0], ["Pd", "4c", 0.25, 0.25, 0.25], ["O", "8h", 0, 0.0493, 0.2517], ["O", "8i", 0.2451, 0.25, 0.0296]], "relaxed_in": "r²SCAN", "starting_structure": "a calculated one from the Alexandria database"}, "ground_state": {"method": "r²SCAN", "program": "dft", "energy_above_hull_meV_per_atom": 78, "magnetic_order": "none"}, "notes_on_the_results": {"notes": ["Without the coupling, neither edge is a threefold level that lies clear of the other bands, so no split-off energy is given."]}, "run_times": {"this_property": ["r²SCAN+SOC single point with band energies (14 atoms, 48 k-points, with a search for the band edges over many further k-points): 9 s on 16 vCPUs (Intel Xeon)."]}}